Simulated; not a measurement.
{"formula": "Sr2CaPd2Pt7", "space_group": "R-3m", "property": "Bader charges", "method": {"name": "r²SCAN, with Bader's analysis of the density", "program": "our DFT code", "known_error": "In our tests on over 100 crystals, our DFT code's and VASP's mean charges of an element differed by 0.01 e in the median, and by about 0.3 e at most, in perchlorates, where our DFT code's match a calculation with all the electrons."}, "notes": ["A Bader charge is not an oxidation state: in a salt it's usually smaller, and in an alloy it also counts how the atoms share the space.", "Our own script averages the atoms' charges, and gives any maximum of the density on a bond between two like atoms of a non-metal or metalloid to those atoms.", "Electrons between the atoms, as in an electride, count as an atom's unless the density has a maximum there.", "The values leave out spin–orbit coupling."], "structure": {"cell": {"a": 5.424, "c": 26.785}, "sites": [["Sr", "6c", 0, 0, 0.1407], ["Ca", "3a", 0, 0, 0], ["Pd", "6c", 0, 0, 0.332], ["Pt", "3b", 0, 0, 0.5], ["Pt", "18h", 0.1658, 0.8342, 0.2502]], "relaxed_in": "r²SCAN", "starting_structure": "a calculated one from the Open Quantum Materials Database"}, "values": {"mean_charges_e": {"Sr": 1.38, "Ca": 1.5, "Pd": -0.19, "Pt": -0.55}, "mean_basin_volumes_Å3": {"Sr": 16.2, "Ca": 13.9, "Pd": 17.9, "Pt": 20.8}}, "ground_state": {"method": "r²SCAN", "program": "our DFT code", "energy_above_hull_meV_per_atom": 40, "magnetic_order": "none"}, "run_times": {"this_property": ["Our DFT code, r²SCAN single point with Bader charges (12 atoms, 500 k-points): 56 s on 4 vCPUs (Intel Xeon)."]}}